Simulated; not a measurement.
{"step": "CH3CH(CH3)OH* → CH3CH(CH2)OH* + H*", "covered_by": "CH2CHCH2*, 3 in the cell, or 2.9 a nm²", "face": "Ir(111)", "about": "Part of a network of reactions for the thermal atomic layer deposition of Ir on itself. The slab was cut from the crystal at rev-vdW-DF2's lattice (a = 3.859 Å), and is 11.1 Å thick, with its lowest 67% of atoms held. In rev-vdW-DF2's tests of this slab with Cl, CO and an adatom, a finer k-mesh than the energies' moved an energy of adsorption by up to 0.02 eV (1.0%), a wider cell (where the site was the same) by 0.05 eV (2.3%), and more held layers by 0.06 eV (2.9%), where the percentages are of those energies' mean size.", "method": "Plane-wave PAW DFT in our DFT code. rev-vdW-DF2 made the structures and vibrations, from starts that learned potentials proposed, and r²SCAN+rVV10, optB88-vdW and RPBE are single points on those structures. optB88-vdW is close kin to rev-vdW-DF2, so their agreement shows little. RPBE has no dispersion, so it binds large fragments too weakly, to the slab and to each other. A star marks what is adsorbed. Energies are electronic, with no zero-point energy unless they say so. PET-MAD ran with D3 dispersion. The slab is Ir96, with its lowest 64 atoms held, in a cell of 1.03 nm² by 30 Å, with a dipole correction. Its k-mesh is 2×2 shifted for structures and 3×3 shifted for energies, which are extrapolated from a Gaussian smearing of 0.2 eV. Each energy had a search for lower electronic states. rev-vdW-DF2's also tested for a magnet, and the other methods have spin only where it found one. In a bond or a structure the slab's atoms are marked (s) and the layer's (l), and z is from the slab's highest atom under the layer alone. Atoms count as bonded within 1.22 times the sum of their covalent radii plus 0.1 Å, and hollows of different stacking aren't told apart. Wavenumbers are with the slab held still, so by the reduced mass the stretch of a bond to one of its atoms is too low, by up to about half where that atom is much the lighter. The layer is held still too, so the stretch of a heavy atom's bond to one of its light atoms can be several times too low. The layer's copies are spectators, and whatever the equation names is added to them. Every structure has that same count, which stay whole on the slab but are arranged anew, and its energy is taken against the layer alone, as its own search arranged it, which needn't be the lowest way. What is added can squeeze the spectators into the rest of a small cell, which can cost more than on a wide face at this coverage. Only a metal atom that is added, bare or in a complex, may bond to spectators, and not if one of its ligands is their like. Any other bond to one counts as another species, and so as another step. Whether such a layer would form, or last at a process's temperature, isn't tested here. Each reactant and product is at its lowest found, in a cell of its own with the whole layer.", "the_layer_alone_in_rev-vdW-DF2": {"copies_by_their_bonds": {"C to 1 Ir (×3)": 3}}, "search": "The learned potential PET-MAD began 18 scans and 40 guesses with the bonds half made, tried tops in 64 further arrangements of the spectators, and refined the lowest. DFT tried 3 of its lowest paths, and a lower one may exist. Moves between sites, of the spectators too, are taken to be faster than the step.", "known_errors": ["Against 15 barriers of small molecules on Ru, Rh, Ir and NiAl, derived from measurements (three are those of functionals that match molecular beams, one of them RPBE), the mean absolute error was 0.41 eV (46% of the mean size) in rev-vdW-DF2, 0.50 (55%) in r²SCAN+rVV10, 0.35 (39%) in optB88-vdW and 0.16 (18%) in RPBE. On average rev-vdW-DF2 put the 7 from the gas 0.56 eV (77%) too low, the 5 splittings on the surface 0.29 eV (31%) too low and the 3 recombinations 0.28 eV (22%) too high. In rev-vdW-DF2, 29 differences between them of over 0.2 eV (0.87 on average) were 58% off, and 86% had the right sign. So rev-vdW-DF2 missed our pass mark (0.2 eV and 25%, with differences under 50% off and 85% right in sign). RPBE met it. Trends between faces are barely tested. No measured case had a halogen, a precursor or a large ligand, or was on Mo or a silicide.", "That check is of clean faces. Among spectators only two values were checked, water's binding among O on Ru and CO's barrier to burning among O on Rh (with 0.44 of a layer, against the measured 0.5), and the mean absolute error was 0.18 eV (20% of the mean size) in rev-vdW-DF2, 0.33 (37%) in r²SCAN+rVV10, 0.18 (21%) in optB88-vdW and 0.27 (30%) in RPBE. These are too few for a pass.", "A lower arrangement may exist. A fragment that is no step's reactant has seldom had such a start.", "Of 161 random states and tops on covered faces, a search twice as long from another seed found one lower by over 0.1 eV for 29 (18%), by 1.12 eV at most, and only a higher one for 25. It found one for 1 of the 2 that had none.", "In 14 random cases with no spin in the narrower cells, VASP's r²SCAN+rVV10 gave the saddles' heights over their two ends within 0.008 eV of this program's on average (1.0% of their mean size), and 0.04 eV at worst."], "outcome": "The top is a saddle that was converged on DFT's forces, with a negative curvature along its mode. DFT relaxations from its two sides gave the structures before and after it. Those could stop at 0.05 eV/Å, so either may be a shelf and no true minimum.", "top_above_the_reactants_eV": {"covered": {"rev-vdW-DF2": 0.86, "r²SCAN+rVV10": 0.79, "optB88-vdW": 0.99, "RPBE": 1.14, "range": "0.35 eV, 37% of their mean size (0.20 eV without RPBE)"}, "clean": {"rev-vdW-DF2": 0.66, "r²SCAN+rVV10": 0.59, "optB88-vdW": 0.78, "RPBE": 0.91}}, "top_above_the_free_molecule_eV": {"covered": {"rev-vdW-DF2": 0.27, "r²SCAN+rVV10": 0.07, "optB88-vdW": 0.39, "RPBE": 2.08, "range": "2.01 eV, 286% of their mean size (0.32 eV without RPBE)", "signs": "agree"}, "clean": {"rev-vdW-DF2": -0.2, "r²SCAN+rVV10": -0.5, "optB88-vdW": -0.13, "RPBE": 0.95}}, "rise_of_the_top_from_the_clean_face_eV": {"rev-vdW-DF2": 0.47, "r²SCAN+rVV10": 0.57, "optB88-vdW": 0.52, "RPBE": 1.13, "range": "0.66 eV, 98% of their mean size (0.10 eV without RPBE)", "signs": "agree"}, "rates": {"about": "By transition-state theory, at kT/h over the highest in free energy of the top and the two sides, with no tunnelling, diffusion or count of equivalent paths. Where two fragments meet, a constant is per site, and is to be multiplied by both coverages. The adsorbate's atoms vibrate harmonically on a rigid slab, with imaginary modes and those under 50 cm⁻¹ raised to that, which understates the entropy of what is loosely bound. They leave out the layer's own vibrations and the entropy of its arrangements. The products apart have no energy here, so no rise to them is counted.", "°C": [200, 300, 400], "forward": {"rev-vdW-DF2_zero_point_change_to_the_top_eV": -0.13, "rev-vdW-DF2_prefactor_over_the_top_at_300_°C_per_s": "1.1e+12", "log10_rate_constant_per_s": {"rev-vdW-DF2": [4.3, 5.6, 6.6], "r²SCAN+rVV10": [5.0, 6.2, 7.1], "optB88-vdW": [2.9, 4.5, 5.7], "RPBE": [1.3, 3.2, 4.5], "range": [3.7, 3.0, 2.6], "range_without_RPBE": [2.1, 1.7, 1.4]}}, "from_the_gas": {"about": "Of an ideal gas that is trapped at every collision, and then either leaves or takes this step, on 15 sites a nm². It assumes a free way to where the path begins, which may be a ready hole in the layer, so the real chance may be orders of magnitude lower.", "collisions_per_site_and_s_at_10_Pa": [10000.0, 9500.0, 8700.0], "log10_chance_per_collision_if_the_way_in_is_free": {"rev-vdW-DF2": [-6.9, -6.5, -6.2], "r²SCAN+rVV10": [-4.8, -4.8, -4.7], "optB88-vdW": [-8.2, -7.6, -7.1], "RPBE": [-26.2, -22.4, -19.7], "range": [21.4, 17.6, 15.0], "range_without_RPBE": [3.4, 2.8, 2.4]}}}, "in_rev-vdW-DF2": {"apart": {"CH3CH(CH3)OH*": "O to 1 Ir", "H*": "H to 1 Ir"}, "along_the_path": {"before": {"eV_against_the_top_on_the_structures_mesh": -0.85, "parting_C1–H4_Å": 1.1, "bonded": "O to 1 Ir"}, "top": {"eV_against_the_top_on_the_structures_mesh": 0.0, "parting_C1–H4_Å": 1.45, "bonded": "C to 1 Ir; H to 1 Ir; O to 1 Ir"}, "after": {"eV_against_the_top_on_the_structures_mesh": -0.62, "parting_C1–H4_Å": 2.41, "bonded": "C to 1 Ir; H to 3 Ir; O to 1 Ir"}}, "at_the_top": {"bonds_to_the_slab_Å": {"C1–Ir(s)": [2.31], "H4–Ir(s)": [1.66], "O11–Ir(s)": [2.32]}, "own_bonds_Å": {"C1–C5": 1.51, "C5–C7": 1.52, "C5–O11": 1.46}, "bader_charge_e": 0.07, "bader_charges_e": {"C1": -0.12, "C5": 0.44, "C7": 0.02, "O11": -1.02}, "work_function_eV": {"the_layer_alone": 4.14, "with_it": 3.9}, "wavenumbers_cm-1": "855i 66 98 126 161 184 242 260 405 447 465 524 583 761 800 914 960 1044 1057 1102 1163 1222 1292 1335 1355 1388 1435 1437 1908 2769 2913 2936 3002 3015 3024 3540", "to_the_nearest_spectators_Å": ["H12–H(l) 1.93", "H3–H(l) 2.08", "O11–H(l) 2.83"], "structure_Å": "C1 0.00 0.00 2.20; H2 0.20 -1.07 2.30; H3 -0.86 0.23 2.87; H4 -0.81 0.73 1.24; C5 1.21 0.81 2.61; H6 2.11 0.37 2.12; C7 1.42 0.87 4.12; H8 1.54 -0.15 4.52; H9 2.33 1.44 4.37; H10 0.55 1.34 4.61; O11 1.04 2.16 2.10; H12 1.85 2.69 2.29; Ir(s) -0.24 -0.09 -0.09; Ir(s) 1.08 2.31 -0.22; H(l) 2.83 4.33 2.52; H(l) -2.89 0.35 2.48; H(l) -0.26 4.65 2.49"}}, "notes": ["In RPBE the reactant lies above the free molecule at this structure, so barriers and rates from that state mean little there."], "doubts": ["The barrier to getting through the layer from the gas has no estimate here, and may be what limits this step."], "run_times": ["a search for a fragment's layers with the learned potential PET-MAD (152 atoms): 3,305 s on 16 vCPUs (AMD EPYC).", "anneals by molecular dynamics, and relaxations with a learned potential, and not DFT (120 atoms): 92 s on one shared H100.", "relaxations with a learned potential, and not DFT (120 atoms): 2 s on one shared H100.", "rev-vdW-DF2 relaxation of a slab in our DFT code, 5 runs (120 atoms): 110 to 184 s each on 16 vCPUs (AMD EPYC).", "rev-vdW-DF2 single point on a slab in our DFT code, with a search for lower electronic states, 3 runs (120 to 132 atoms): 51 to 1,765 s each on 16 vCPUs (AMD EPYC, Intel Xeon).", "a search for a fragment's poses with the learned potential PET-MAD (108 atoms): 868 s on 16 vCPUs (AMD EPYC).", "a search for a step's saddles with the learned potential PET-MAD, 2 runs (108 to 132 atoms): 741 to 1,465 s each on 16 vCPUs (AMD EPYC).", "a search for a fragment's poses among spectators with the learned potential PET-MAD (132 atoms): 467 s on 16 vCPUs (Intel Xeon).", "rev-vdW-DF2 search for a saddle and its ends in our DFT code, with the learned potential PET-MAD choosing the steps (132 atoms): 1,746 s on 16 vCPUs (Intel Xeon).", "r²SCAN+rVV10 single point on a slab in our DFT code, with a search for lower electronic states, 2 runs (120 to 132 atoms): 239 to 590 s each on 16 vCPUs (AMD EPYC, Intel Xeon).", "optB88-vdW single point on a slab in our DFT code, with a search for lower electronic states, 2 runs (120 to 132 atoms): 108 to 272 s each on 16 vCPUs (AMD EPYC, Intel Xeon).", "RPBE single point on a slab in our DFT code, with a search for lower electronic states, 2 runs (120 to 132 atoms): 60 to 65 s each on 16 vCPUs (AMD EPYC).", "rev-vdW-DF2 force constants of an adsorbate by finite differences in our DFT code, 2 runs (132 atoms): 1,363 to 1,679 s each on 16 vCPUs (AMD EPYC, Intel Xeon)."]}